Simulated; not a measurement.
{"formula": "Ga8SbAs7", "space_group": "F-43m", "property": "self-trapping of a carrier as a small polaron", "of": {"carrier": "electron"}, "method": {"name": "r²SCAN supercell at one k-point, searched from several distortions in PBEsol, with the carrier's self-interaction avoided by taking its energy from an orbital of the distorted, neutral cell and its forces from a run with a twentieth of it", "program": "VASP 6.6.1, with our DFT code for the permittivities", "known_error": "In 34 cases in oxides and halides, of which only three were free holes, it agreed with measurement on whether a carrier traps itself."}, "notes": ["A starting distortion around a single atom was calculated for Ga, and for no other element.", "Only a few of the crystal's bonds and sites were distorted, so a trap elsewhere isn't ruled out.", "The values leave out spin–orbit coupling.", "The remaining notes are on the crystal's structure and ground state.", "With spin–orbit coupling a gap in r²SCAN is usually too narrow, so it needn't be nearer the real one than the gap without."], "caution": "The crystal's structure or ground state is in some doubt; see the notes after the results.", "values": {"trapping_energy_eV": 0.0}, "structure": {"cell": {"a": 11.455}, "sites": [["Ga", "16e", 0.1295, 0.1295, 0.1295], ["Ga", "16e", 0.6247, 0.6247, 0.6247], ["Sb", "4a", 0, 0, 0], ["As", "4b", 0.5, 0.5, 0.5], ["As", "24g", 0.0001, 0.25, 0.25]], "relaxed_in": "r²SCAN", "starting_structure": "an ordered model of a disordered alloy, made by putting other elements into a structure from the Materials Project or the Crystallography Open Database and relaxing it with the learned potential PET-OMat"}, "ground_state": {"method": "r²SCAN", "program": "our DFT code", "energy_above_hull_meV_per_atom": 18, "magnetic_order": "none"}, "notes_on_the_results": {"notes": ["The supercell has 64 atoms, and its images lie 11.5 Å apart. In that cell, at one mean-value k-point, away from Γ, VASP relaxed three starting distortions with PBEsol, in which none bound the electron, and then the likeliest of them with r²SCAN. In r²SCAN, at that k-point, the undistorted cell's lowest empty orbital is 61% on Ga and 37% on As, counting only what lies within spheres about the atoms, which would miss much of it if it is s-like.", "No self-trapped electron was found. From the likeliest starting structure it spread too far to count as localised in both functionals, even when the forces that it exerts on the atoms were artificially increased. So the trapping energy is given as 0. A large polaron, wider than the cell, isn't ruled out.", "The remaining notes are on the crystal's structure and ground state.", "Without spin–orbit coupling, a narrow gap in r²SCAN of a compound of Sb, Te, Hg or Tl can be too wide as well as too narrow."]}, "run_times": {"this_property": ["Our DFT code, r²SCAN single point (16 atoms, 3×3×3 k-mesh): 9 s on 4 vCPUs (Intel Xeon Platinum 8488C).", "Our DFT code, r²SCAN DFPT permittivity and Born charges with their ground state (16 atoms, 3×3×3 k-mesh): 7.4 min on 4 vCPUs (Intel Xeon Platinum 8175M).", "Our DFT code, r²SCAN DFPT Γ-point phonons with their ground state (16 atoms, 3×3×3 k-mesh): 15 min on 16 vCPUs (AMD EPYC)."]}}